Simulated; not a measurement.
{"film": "amorphous In–Zn oxide (In:Zn = 1:1)", "defect": "one H in an oxygen vacancy", "method": "Plane-wave PAW DFT in VASP 6.6.1, with the potentials In_d, Ga_d_GW, Zn, O and H, at 450 eV, in a periodic amorphous cell of about 72 metal atoms, made self-consistent at the one k-point (¼, ¼, ¼). Each run begins with a rough one in PBEsol, which in a charged cell gives a BRMIX warning, as it starts from neutral atoms. Every run is a single point at a structure that r²SCAN relaxed in our DFT code, in a cell that a learned potential had quenched. A defect's structure is a minimum from a search about one site. It needn't be the lowest there, nor its charge the stable one. The cell has one defect for about 100 O, and a uniform background cancels any charge. Its O are matched to the perfect film's by the least movement, which also names any vacant site, and a distance from the defect is from the nearest of that site and its H. r²SCAN and LAK are meta-GGAs, and HSE06 is a screened hybrid. A quadrupole coupling, as NMR sees it, is C_Q = eQV_zz/h, where V_zz is the largest principal value in size of the electric field gradient at the nucleus, with the atoms at rest and no spin. η is that tensor's asymmetry, from 0 to 1, and near 1 the sign of C_Q means little. Q is 2.85783 for ²H, −25.58 for ¹⁷O, 772 for ¹¹⁵In, 107 for ⁷¹Ga and 122 for ⁶⁷Zn, in mb (Pyykkö, Mol. Phys. 116, 1328, 2018), the last good to 8%. The cores are frozen, so their polarisation is left out. The atoms described are any H, any hydroxyl's O, the nearest metal to any H on metal and, where electrons are trapped, the nearby metal or pair of metals whose spheres gain most s electrons in r²SCAN. Beside an H, those must also match the metals that hold the electrons in our DFT code. If that leaves no O or no metal, the most changed one is added, which is that within 4 Å whose 1s level the defect moves most, up or down. In, Ga and Zn count as bonded to O within 2.65, 2.35 and 2.5 Å, and to H within 2.45, 2.2 and 2.25, and H to O within 1.3.", "film's_making": "The film is modelled by 7 cubic, periodic and stoichiometric cells of 162 atoms, with no surface and no hydrogen of their own. A learned potential cooled each from a melt, at 10 K/ps from 1,900 to 700 K, at no pressure. 5 more of this film's cells were dropped for beginning to crystallise. r²SCAN relaxed the cells to zero pressure, though a cube keeps a shear stress of about 1 GPa, and aged them: it put a vacancy (neutral, and +2) or a proton at each O, or a hydride beside each metal atom, relaxed, undid that and relaxed again, and kept any form that was over 0.04 eV lower with no O–O or metal–metal bond. A wider search can still find lower ones. A sputtered or ALD film isn't made so, and its structure may differ.", "known_errors": "Against PySCF's r²SCAN with all electrons in 11 small molecules, the gradients at In, Ga and Zn were on average 10 to 12% too small with the usual potentials, and 2 to 4% with semicore ones, which free the next s and p shells. With either they were about 4% too small at O, and 3% too large at H. In four cells of amorphous InGaZnO₄, semicore potentials raised In's by 10%, Ga's by 9% and Zn's by 4%. No value here is corrected for that. In five defects' cells with the usual potentials, a cutoff of 600 eV or four k-points moved an element's in r²SCAN by under 1% on average. No larger cell was tried, and no second code has repeated a film.", "lab_check": "Against seven measured couplings of Zn, Ga and O in crystalline oxides and hydroxides, r²SCAN's median miss was 20%, which misses our bar of 15%, LAK's 20% and HSE06's 18%. r²SCAN's were 20 to 26% too small at three Ga, 43% at the one Zn, and up to 17% too large at three O. With semicore potentials, which we tried afterwards, its median miss was 18%. We found none at In or H, or in a film.", "series": "Quadrupole couplings: single H atoms in oxygen vacancies in amorphous In–Zn oxide (In:Zn = 1:1)", "cell": {"name": "cell 4, site 126", "atoms_with_no_defect": "In36 Zn36 O90", "side_Å": 12.76, "film's_density_g/cm³": 6.32}, "charge": "+1", "hydrogen_is": "H on metal", "metals_about_the_vacant_site_in_the_perfect_film": "In4", "atoms_within_4_Å_of_the_defect_or_described_below,_by_their_numbers_in_this_cell,_xyz_in_Å": "the vacant site: -0.04 -0.15 0.27; H 161: 0.00 0.00 0.00; In 7: -1.53 -0.39 -1.17; In 17: 1.86 0.67 0.11; In 8: -1.05 1.47 1.69; O 108: 1.00 1.00 2.13; In 18: 0.62 -1.07 2.54; O 112: -1.47 -0.40 2.49; O 84: -0.75 1.02 -2.49; O 123: -2.55 1.22 0.20; O 93: 2.43 -1.08 1.42; O 102: -0.21 -2.04 -2.03; O 133: 2.27 -0.30 -1.80; O 101: -2.22 -2.17 -0.07; O 113: 1.67 2.64 -0.70; Zn 51: 0.99 0.64 -3.23; O 122: 1.19 -3.40 0.17; In 31: 1.97 -2.49 -1.58; O 105: -0.41 -2.86 2.56; O 92: -0.55 3.38 1.21; In 10: -0.84 -3.65 -0.68; In 29: -2.46 -2.27 2.15", "about_this_form": ["A wider search in r²SCAN has since found a lower form at this site and charge."], "nuclei": [{"nucleus": "²H of atom 161", "is": "an H on metal", "neighbours_(and_how_many_O_each_metal_has)": "In at 1.97 Å (5 O), In at 1.98 Å (5 O); nearest O at 2.56 and 2.79 Å", "C_Q_MHz": {"r²SCAN": 0.047, "LAK": 0.049, "HSE06": 0.049}, "η": {"r²SCAN": 0.23, "LAK": 0.24, "HSE06": 0.22}}, {"nucleus": "¹⁷O of atom 108", "is": "the most changed O within 4 Å", "neighbours_(and_how_many_O_each_metal_has)": "Zn at 1.98 Å (4 O), In at 2.14 Å (5 O), In at 2.15 Å (5 O), In at 2.22 Å (5 O)", "from_the_defect_Å": 2.43, "in_the_perfect_film": "Zn at 1.91 Å (5 O), In at 2.16 Å (6 O), In at 2.21 Å (6 O), In at 2.26 Å (6 O)", "moved_from_there_Å": 0.15, "in_the_perfect_film_in_r²SCAN": {"C_Q_MHz": 2.06, "η": 0.16}, "C_Q_MHz": {"r²SCAN": 1.75, "LAK": 1.74, "HSE06": 1.73}, "η": {"r²SCAN": 0.74, "LAK": 0.74, "HSE06": 0.71}}, {"nucleus": "¹¹⁵In of atom 7", "is": "the nearest metal to an H on metal", "neighbours": "O at 2.09, 2.15, 2.20, 2.28 and 2.35 Å; H at 1.97 Å; nearest metal In at 3.36 Å", "from_the_defect_Å": 1.97, "in_the_perfect_film": "O at 2.08, 2.10, 2.16, 2.25, 2.28 and 2.41 Å; nearest metal In at 3.36 Å", "moved_from_there_Å": 0.03, "in_the_perfect_film_in_r²SCAN": {"C_Q_MHz": 244, "η": 0.33}, "C_Q_MHz": {"r²SCAN": 199, "LAK": 197, "HSE06": 206}, "η": {"r²SCAN": 0.71, "LAK": 0.71, "HSE06": 0.76}}], "other_atoms_within_4_Å": {"columns": "the atom (and its neighbours), its distance from the defect in Å, C_Q in MHz in the perfect film in r²SCAN, the same here in r²SCAN, LAK and HSE06, and η here in r²SCAN", "rows": ["In 17 (5 O and 1 H, was 6 O) 1.98 -127 86 85 94 0.79", "In 8 (5 O, was 6 O) 2.38 -193 250 250 260 0.87", "In 18 (5 O, was 6 O) 2.53 -239 -238 -236 -252 0.78", "O 112 (In4) 2.66 2.55 2.20 2.01 2.39 0.67", "O 84 (In2Zn) 2.79 4.87 4.98 4.56 5.29 0.27", "O 123 (In3Zn) 2.83 -1.42 1.90 1.72 2.10 0.68", "O 93 (In4) 2.87 2.97 3.35 3.13 3.55 0.18", "O 102 (In4) 2.88 1.41 1.47 1.36 1.58 0.20", "O 133 (In3Zn) 2.91 1.64 1.26 1.17 1.31 0.27", "O 101 (In4) 2.99 1.13 0.93 -0.81 1.06 0.99", "O 113 (In2Zn2) 3.20 -1.64 -1.81 -1.69 -1.97 0.69", "Zn 51 (4 O) 3.43 14.7 13.9 14.1 14.2 0.62", "O 122 (In4, was In3) 3.47 3.05 3.13 2.98 3.26 0.62", "In 31 (6 O, was 5 O) 3.55 178 170 168 179 0.52", "O 105 (In2Zn2) 3.57 3.08 3.28 3.09 3.42 0.99", "O 92 (In3) 3.63 5.04 5.25 4.91 5.50 0.14", "In 10 (5 O) 3.71 359 358 353 377 0.08", "In 29 (6 O) 3.73 -165 159 157 167 0.87"]}, "run_times": ["r²SCAN ground state, with core levels and field gradients, in VASP, 2 runs (162 atoms): 439 to 591 s each on 16 vCPUs (AMD EPYC, Intel Xeon).", "LAK ground state, with core levels and field gradients, in VASP (162 atoms): 1,330 s on 16 vCPUs (AMD EPYC).", "HSE06 ground state, with core levels and field gradients, in VASP (162 atoms): 2,783 s on 16 vCPUs (AMD EPYC)."]}